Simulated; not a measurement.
{"formula": "Nd4Cu2O7", "space_group": "C2/m", "property": "Seebeck coefficient against doping and temperature", "of": {"carriers": "electrons"}, "method": {"name": "Boltzmann equation at a constant relaxation time, on HSE06's bands without spin–orbit coupling, as our own script fitted them to its levels and r²SCAN's", "program": "Our DFT code and BoltzTraP2 26.3.1", "known_error": "In our only tests with gaps over 1 eV in r²SCAN, on three oxides and TiCoSb, whose gaps reach 2.2 eV, it fell short of all 14 measured coefficients, typically by a third. Those tests were with spin–orbit coupling."}, "notes": ["BoltzTraP2 interpolated the bands from 313 k-points that symmetry leaves distinct, and misses further points near the edges by about 1 meV.", "Each mass is that of one parabolic band with as many electrons and the same conductivity or Seebeck coefficient.", "The values without an axis are for grains of all orientations side by side. In so low a symmetry the axes are the conductivity's principal ones, which are found anew at each doping and temperature.", "While one sign of carrier conducts, the coefficient depends on how the relaxation time changes with energy, and not on its length. The second set of values has scattering in proportion to the density of states, which in doped crystals missed measurements by more, nearly always falling short, and sometimes had the wrong sign.", "Doping only moves the Fermi level in the static crystal's bands, which is crude at 10²¹ per cm³. Phonon drag and polarons are left out, and whether the crystal can be so doped or so heated isn't calculated.", "The remaining notes are on the crystal's structure and ground state.", "Nd is calculated as trivalent, with its 4f electrons held in the core, so their moment and levels are left out. Its PAW file is pslibrary's, regenerated with an added f projector that was set by agreement with VASP.", "r²SCAN binds monovalent Cu in oxides too weakly against divalent Cu and the metal, by about 0.1 eV for each Cu atom in our test against measurement. So it makes Cu₂O unstable against CuO and Cu, though the real one is stable.", "r²SCAN puts Cu's and Ag's filled d levels too high, so such a compound's gap is typically 0.8 to 1.5 eV too narrow, and can close."], "caution": "Some of these results are doubtful; see the notes after them.", "values": {"net_doping_per_cm3": [1e+18, 1e+19, 1e+20, 1e+21], "seebeck_coefficient_microvolt_per_K": {"300 K": [-401, -210, -67, -58], "600 K": [-504, -310, -150, -97], "900 K": [-600, -404, -232, -130]}, "seebeck_coefficient_with_scattering_by_density_of_states_microvolt_per_K": {"300 K": [-351, -168, -36, 58], "600 K": [-441, -246, -74, 45], "900 K": [-504, -307, -123, 12]}, "seebeck_coefficient_by_axis_microvolt_per_K": {"best conducting": {"300 K": [-402, -211, -68, -71], "600 K": [-510, -316, -161, -114], "900 K": [-618, -423, -252, -149]}, "second": {"300 K": [-400, -210, -65, -40], "600 K": [-497, -303, -138, -71], "900 K": [-580, -384, -208, -100]}, "third": {"300 K": [-400, -210, -67, -45], "600 K": [-500, -306, -142, -76], "900 K": [-585, -389, -213, -103]}}, "conductivity_over_relaxation_time_1e18_per_ohm_m_s": {"300 K": [0.059, 0.59, 5.6, 26], "600 K": [0.054, 0.54, 4.8, 25], "900 K": [0.042, 0.42, 3.7, 24]}, "conductivity_over_relaxation_time_by_axis_1e18_per_ohm_m_s": {"best conducting": {"300 K": [0.082, 0.82, 7.8, 44], "600 K": [0.076, 0.76, 6.9, 43], "900 K": [0.063, 0.62, 5.7, 42]}, "second": {"300 K": [0.055, 0.55, 5.1, 20], "600 K": [0.049, 0.49, 4.2, 18], "900 K": [0.036, 0.36, 3.1, 16]}, "third": {"300 K": [0.041, 0.41, 3.9, 15], "600 K": [0.038, 0.37, 3.2, 14], "900 K": [0.028, 0.28, 2.4, 13]}}, "fermi_level_above_the_conduction_band_bottom_eV": {"300 K": [-0.05, 0.02, 0.15, 0.35], "600 K": [-0.17, -0.04, 0.12, 0.33], "900 K": [-0.33, -0.14, 0.05, 0.3]}, "conductivity_mass_in_electron_masses": {"300 K": [0.47, 0.48, 0.5, 1.1], "600 K": [0.52, 0.52, 0.59, 1.1], "900 K": [0.67, 0.68, 0.75, 1.2]}, "seebeck_mass_in_electron_masses": {"300 K": [0.49, 0.49, 0.49, 2.0], "600 K": [0.54, 0.55, 0.66, 1.7], "900 K": [0.76, 0.77, 0.9, 1.7]}, "highest_power_factor_over_relaxation_time_1e10_W_per_m_K2_s": {"300 K": 8.9, "600 K": 23, "900 K": 40}, "doping_at_that_power_factor_per_cm3": {"300 K": 9e+20, "600 K": 1e+21, "900 K": 1e+21}, "seebeck_coefficient_at_that_power_factor_microvolt_per_K": {"300 K": -60, "600 K": -97, "900 K": -130}, "with_a_coefficient_of_at_least_100_microvolt_per_K": {"highest_power_factor_over_relaxation_time_1e10_W_per_m_K2_s": {"300 K": 3.0, "600 K": 23}, "doping_at_that_power_factor_per_cm3": {"300 K": 3e+19, "600 K": 9e+20}, "seebeck_coefficient_at_that_power_factor_microvolt_per_K": {"300 K": -138, "600 K": -101}}, "gap_of_these_bands_eV": 3.21}, "structure": {"cell": {"a": 12.765, "b": 3.772, "c": 8.484, "beta": 109.48}, "sites": [["Nd", "4i", 0.3421, 0, 0.6812], ["Nd", "4i", 0.3573, 0, 0.1667], ["Cu", "2a", 0, 0, 0], ["Cu", "2c", 0, 0, 0.5], ["O", "2b", 0, 0.5, 0], ["O", "4i", 0.0093, 0, 0.292], ["O", "4i", 0.2534, 0, 0.8805], ["O", "4i", 0.2747, 0, 0.3846]], "relaxed_in": "r²SCAN", "starting_structure": "a calculated one from the Materials Project"}, "ground_state": {"method": "r²SCAN", "program": "our DFT code", "energy_above_hull_meV_per_atom": 38, "magnetic_order_without_4f_moments": "none"}, "notes_on_the_results": {"notes": ["The bands are r²SCAN's, corrected by a fit to HSE06's own levels at 80 k-points. Near the edges the fit misses a point that is left out of it by about 13 meV, on average.", "The bands have a gap of 3.21 eV, against a gap of 1.94 eV in r²SCAN. The 4f electrons of Nd are held in the core. That leaves out their moments, which would scatter the carriers, and their levels, which may lie in the gap and trap them.", "Within 0.3 eV of their bottom, the conduction bands have minima at Γ (one valley) and at a point near k = (0.01, 0.45, 0) (2 valleys, 0.30 eV higher). Here k is in the reciprocal axes of the conventional cell. Near the valence band's top the fit misses one of HSE06's own levels by 63 meV. Valleys with a barrier of under 15 meV between them count as one.", "These bands leave out spin–orbit coupling, which our DFT code can't give with the PAW files that we made to hold 4f in the core. It would change the coefficient wherever it splits or moves a band's edge. In VASP's r²SCAN, the bands have a gap of 1.91 eV with it, and a gap of 1.94 eV without.", "The highest power factor is sought among the dopings of 10¹⁷ to 10²¹ per cm³ that give the coefficient the carriers' own sign, and leave the Fermi level within 0.5 eV of the gap. At 600 and 900 K it is still rising at one of those limits. At 300 and 600 K its coefficient is under 100 μV/K in size, so the carriers' own conduction of heat would leave a poor thermoelectric."]}, "run_times": {"this_property": ["Our DFT code, r²SCAN single point with band energies, 4 runs (13 atoms, 60 k-points): from 12 s (bands at 12 k-points) to 31 s (bands at 58 k-points) on 4 vCPUs (Intel Xeon), summing to 80 s.", "Our DFT code, r²SCAN single point with band energies (13 atoms, 60 k-points, bands at 193 k-points): 10 s on 16 vCPUs (AMD EPYC).", "Gaussian-process model of a hybrid's correction to the bands, 4 runs: 1 to 2 s each on 4 vCPUs (Intel Xeon), summing to 5 s.", "Our DFT code, HSE06 single point with band energies, 3 runs (13 atoms, 30 k-points, light settings): from 99 s to 5.0 min (both of those: bands at 20 k-points) on 16 vCPUs, summing to 11 min.", "BoltzTraP2, band interpolation and Boltzmann transport (13 atoms, 8 bands, 313 irreducible k-points): 6 s on 4 vCPUs (Intel Xeon).", "BoltzTraP2, band interpolation and search for valleys (13 atoms, 8 bands, 313 irreducible k-points): 3 s on 4 vCPUs (Intel Xeon).", "Together these used 3.1 vCPU-hours."]}}